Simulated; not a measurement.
{"formula": "Ra2MoF8", "space_group": "C2/m", "property": "orbital make-up of the electronic states", "method": {"name": "r²SCAN+U (U = 2.7 eV on Mo), with Löwdin's projections of the states", "program": "our DFT code", "known_error": "In our tests on eleven compounds of Cr to Ni, VASP's U, which acts on other orbitals than our DFT code's, gave the d states 1 to 9 points more of the valence edge, in one made the lowest empty state another band's, and moved the d states' centre up by up to 0.4 eV and the anion's p down by up to 0.6 in the five where those were compared, while another choice of orbitals often changes a share by 10 to 60% of itself."}, "notes": ["Our DFT code projects the states on free atoms' orbitals, made orthogonal by Löwdin's method, and our own script averages over energy, so counts and shares are approximate.", "A shell's centre is the mean energy of the middle 80% of its filled states, over all its element's atoms, and its marks are the means around their 10% and 90% points. Its count includes its share of the bonds, so a formally empty shell has one too.", "What a shell has below the lowest energy that is counted, as in the 2s bands of N, O and F, is left out, so its count can be short.", "Energies are from the valence-band top, and states are counted down to −12 eV. A shell may have gaps between its marks, so its centre is a mean and needn't be a level. Weight in a distant band can pull a mark far out, and the centre too.", "The U lowers the filled states of the shell that it acts on and raises the empty ones, so these figures depend on its size.", "The shares of the highest filled and the lowest empty state are means over any states that are degenerate with them. Those within 0.3 eV can differ, since a flatter band nearby can outweigh that state.", "The rest of the states lies in shells that aren't named, such as most elements' outer s, or in no orbital, as between the atoms. Most metals' empty p shells aren't projected on, so their neighbours' counts and shares take in part of that weight.", "The empty d shell of Ra is projected on for the shares, and not for the counts.", "The d shell of Ra is wide enough to take in part of the neighbours' states, so its weight in the filled states can be too high.", "The values leave out spin–orbit coupling.", "The remaining notes are on the crystal's structure and ground state.", "Nearly all the compounds of Ra from which the hull is built are copies of like elements' compounds, so a missing competing phase is likelier than usual.", "The gap in r²SCAN+U may be too narrow, but a U on Mo or W can also open a gap in a crystal that is really a metal.", "r²SCAN+U can choose the wrong magnetic order, or give one to a crystal that really has none."], "caution": "The crystal's structure or ground state is in some doubt; see the notes after the results.", "values": {"filled_shells": {"Mo 4d": {"electrons_per_atom": 3.4, "centre_eV": -3.88, "lower_mark_eV": -6.1, "upper_mark_eV": -0.1}, "F 2p": {"electrons_per_atom": 5.7, "centre_eV": -3.74, "lower_mark_eV": -5.7, "upper_mark_eV": -2.1}}, "shares_within_0.3_eV_of_the_valence_band_top_percent": {"Mo 4d": 59, "F 2p": 38, "Ra 6d": 1, "the rest": 3}, "shares_within_0.3_eV_of_the_conduction_band_bottom_percent": {"Mo 4d": 74, "F 2p": 21, "Ra 6d": 1, "the rest": 3}, "shares_of_the_highest_filled_state_percent": {"Mo 4d": 58, "F 2p": 40, "the rest": 2}, "shares_of_the_lowest_empty_state_percent": {"Mo 4d": 74, "F 2p": 21, "Ra 6d": 1, "the rest": 3}, "other_spins_edge_below_the_valence_band_top_eV": 1.71, "other_spins_edge_above_the_conduction_band_bottom_eV": 1.13, "top_and_bottom_have_opposite_spins": false}, "structure": {"cell": {"a": 11.029, "b": 8.152, "c": 5.082, "beta": 109.08}, "sites": [["Ra", "4i", 0.335, 0, 0.642], ["Mo", "2a", 0, 0, 0], ["F", "4i", 0.1071, 0, 0.7679], ["F", "4i", 0.4113, 0, 0.1946], ["F", "8j", 0.1188, 0.165, 0.2424]], "relaxed_in": "r²SCAN+U (U = 2.7 eV on Mo)", "starting_structure": "a guess, made by putting other elements into another crystal's structure, with its cell estimated from like compounds, by learned potentials and a fit to DFT's volumes"}, "ground_state": {"method": "r²SCAN+U", "program": "our DFT code", "energy_above_hull_meV_per_atom": 40, "magnetic_order": "ferromagnetic", "kind_of_order_is_decided_in_this_method": false}, "notes_on_the_results": {"notes": ["The remaining notes are on the crystal's structure and ground state.", "Started from a learned potential's guess instead, DFT relaxes the crystal into another form, with space group P-1 and 16.66 Å³ per atom, which is 31 meV per atom lower, and which the energy above the hull doesn't count.", "The magnetic order is undecided, since the lowest states are too close to rank with confidence.", "The gap depends on the order: in r²SCAN+U and on the same k-points, another state, with opposed spins and no net moment, has a gap that is 0.06 eV wider.", "The electrons with a U may settle in several states, and this is the lowest that a search found in this cell."]}, "run_times": {"this_property": ["Our DFT code, r²SCAN+U single point with density of states, 2 runs (11 atoms, 80 k-points, 972-point k-mesh for the density of states, spin-polarised): 76 to 81 s each on 16 vCPUs (Intel Xeon).", "Of these, the runs added for the analysis of the shells (methods run: r²SCAN+U) used 22 vCPU-minutes.", "Of these, the runs added for the analysis of the band edges (methods run: r²SCAN+U) used 20 vCPU-minutes.", "A calculation may also rest on runs that weren't added for it."]}}